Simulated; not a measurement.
{"material": "amorphous SiO₂/largely crystalline HfO₂ with an oxide layer of 50% Pr and 50% W", "family": "dipole layers between amorphous silica and largely crystalline hafnia", "design": {"dopant": "Pr", "codopant": "W", "share": 50}, "added_cations_1e14_per_cm2": {"Pr": 3.63, "W": 3.63}, "method": "Learned potentials made this structure. NEP89 quenched the two films, and PET-MAD relaxed them, and then, with every mass set to 25 u, melted the middle of the stack at 5000 K, held it at 3200 K for 4.5 ps, cooled it to 1400 K in 9 ps and then to 100 K, and relaxed it. r²SCAN in our DFT code at 500 eV (PAW, Γ point, dipole correction) then relaxed it for up to 12 steps, towards 0.12 eV/Å. Atoms tagged 0 stayed where the potentials put them, and those tagged 2 moved as one body. The undoped stacks' and crystalline oxides' values were calculated beforehand in our DFT code, with the same PAW files. A threshold shift is the vacuum step of a blank, which is the same stack with a layer of HfO₂, less this stack's. The learned potential is poor for open 4f shells, so it melted La in place of Pr, and only the DFT relaxation tells the two apart. There Pr is trivalent, with its 4f electrons held in the core, so their levels are left out of the gap.", "check_against_measurements": "This method missed its check: for six elements, differences between mean shifts were 0.32 V off, where 0.25 was allowed and predicting no change gives 0.44. That supports a large change's direction, and not its size. The other quantities are unchecked. No measured shift was compared for Pr. No measured shift was compared for W.", "limits": "There is no silicon channel, gate metal or fixed charge, and the layer was put at the interface by hand. The potentials have no explicit long-range electrostatics. PET-MAD's energies favour large dipoles more than r²SCAN's do, so it probably exaggerates differences between layers. The slab's free faces can set its gap. The melt's height is fixed by an assumed volume for each oxide, which the added thickness mostly repeats.", "note": "This is one small glass. Its step scatters from glass to glass by 0.6 to 1.2 V, depending on the layer, so only the mean of many is a prediction. A state's shares are as our DFT code divides it among the atoms, and another division would give other shares.", "caution": "Some of these results are doubtful; see the notes after them.", "zero_of_the_shifts": "The blank only adds HfO₂ to HfO₂, which should shift nothing, yet its vacuum step lies 0.26 ± 0.05 V from that of the stack with no layer, for an unknown cause. So the zero of these shifts is unsure by about that much, and those from the blank were mostly more negative than the measured ones.", "threshold_shift_of_all_cells_V": {"mean": -0.408, "standard_error": 0.081, "cells": 127, "mean_from_the_stack_with_no_layer": -0.145}, "r2SCAN": {"vacuum_step_hafnia_less_silica_eV": 0.122, "slab_gap_eV": 2.68, "highest_filled_state_shares": {"Si": 0.0, "O": 0.95, "Hf": 0.05, "W": 0.0, "Pr": 0.0}, "lowest_empty_state_shares": {"Si": 0.0, "O": 0.38, "Hf": 0.05, "W": 0.56, "Pr": 0.01}, "threshold_shift_V": -0.518, "largest_force_left_eV_per_angstrom": 0.103, "dopants": {"Pr": {"effective_coordination_number": 5.16, "oxygen_bond_angstrom": 2.401, "share_of_its_oxygens_on_Si": 0.22, "share_of_its_oxygens_on_Hf": 0.5}, "W": {"effective_coordination_number": 4.81, "oxygen_bond_angstrom": 1.848, "share_of_its_oxygens_on_Si": 0.1, "share_of_its_oxygens_on_Hf": 0.6}}, "Si_O_Si_bridges": 43, "oxygens_on_one_Si": 10, "O_O_bonds": 0}, "structure_from_the_learned_potentials": {"cell_angstrom": [10.5, 10.5, 31.0], "elements": "Si O O Si Si Si Si O O Si Si O Si O O O O O O Si O O Si O O O O Si O Si O Si O O O O O O Si O O O Si O Si O Si Si O Si O Si Si O O Si O O O O O O O Si O Si O O O O O O O O O O Hf O O O O O O Hf Hf O Hf Hf Hf Hf O Hf O O Hf Hf Hf O O O O O O Hf Hf O O O O O O O Hf O O Hf O O O O O Hf O Hf O O O O O O O Hf O Hf O Hf Hf O O O Hf O Hf Hf O O O O O W O O Pr Pr O O Pr W W O O O O O O W O O Pr O", "tags": "11100111110010101000110110011010100010101011100001110010100110110111010111121121121111111211121121112122112111212211122121112212122112112111221111111111111111111111111111", "positions_angstrom": [[0.533, 0.727, 13.027], [4.256, 4.267, 10.82], [3.258, 8.095, 11.539], [3.596, 3.694, 6.642], [5.059, 10.08, 8.462], [7.421, 3.259, 12.433], [1.784, 7.4, 11.653], [9.819, 10.415, 12.297], [8.622, 3.931, 13.282], [3.575, 3.184, 16.64], [6.963, 6.134, 8.229], [6.933, 4.547, 8.52], [9.871, 9.422, 10.993], [4.485, 0.013, 5.251], [6.032, 3.981, 12.832], [4.47, 0.942, 7.765], [0.067, 2.23, 13.426], [0.477, 1.61, 7.909], [4.698, 9.013, 7.314], [1.615, 8.083, 7.1], [3.776, 5.146, 13.298], [10.166, 5.73, 9.389], [4.222, 6.594, 6.595], [0.222, 4.163, 11.593], [7.815, 3.431, 10.877], [10.227, 4.294, 7.251], [6.672, 10.283, 8.628], [4.391, 9.174, 11.237], [4.15, 0.017, 12.182], [5.058, 1.201, 6.248], [0.381, 4.807, 14.238], [3.952, 9.093, 5.85], [10.002, 10.417, 9.725], [4.401, 7.62, 5.314], [2.312, 8.982, 5.891], [0.42, 6.954, 7.028], [1.564, 7.088, 13.199], [8.428, 6.353, 7.527], [4.273, 3.128, 9.645], [5.656, 6.439, 7.337], [0.646, 8.419, 11.082], [4.059, 3.789, 8.189], [3.264, 1.357, 11.73], [3.36, 1.898, 10.209], [7.165, 3.216, 9.402], [4.502, 2.638, 5.798], [7.608, 0.792, 7.729], [0.862, 3.185, 7.726], [8.03, 2.126, 8.601], [7.175, 7.661, 11.073], [5.838, 0.632, 15.401], [0.787, 4.894, 10.24], [9.959, 5.845, 7.767], [2.048, 3.235, 6.626], [8.485, 8.612, 10.932], [10.395, 0.1, 8.162], [6.903, 6.959, 9.625], [1.39, 3.783, 9.152], [3.802, 5.15, 5.993], [4.207, 9.728, 9.746], [1.738, 0.941, 11.955], [8.996, 0.065, 7.3], [3.807, 2.52, 12.734], [4.44, 4.012, 12.422], [0.916, 9.347, 7.901], [10.261, 3.799, 13.127], [5.757, 2.492, 9.69], [5.872, 8.615, 11.384], [6.688, 1.162, 6.413], [1.825, 6.036, 10.744], [2.917, 7.122, 7.509], [7.305, 6.678, 12.332], [1.699, 1.042, 21.522], [1.366, 3.733, 20.998], [6.829, 2.793, 18.128], [6.789, 0.314, 25.749], [7.733, 3.176, 20.083], [1.123, 6.548, 16.168], [8.719, 6.091, 24.109], [1.273, 3.351, 18.272], [6.537, 4.006, 21.472], [9.983, 4.05, 23.367], [9.905, 3.443, 16.321], [9.633, 0.19, 19.806], [9.92, 5.52, 16.134], [9.176, 7.61, 21.955], [2.49, 9.803, 20.59], [9.346, 7.465, 19.831], [0.187, 2.422, 22.386], [5.317, 5.891, 24.618], [0.732, 6.549, 20.679], [5.647, 2.41, 22.559], [2.212, 5.842, 18.635], [3.63, 9.482, 24.577], [6.293, 10.005, 21.123], [10.332, 5.948, 22.659], [7.656, 7.669, 23.402], [4.069, 10.32, 21.82], [6.678, 4.912, 19.197], [6.195, 9.644, 19.075], [6.701, 4.892, 25.592], [9.34, 3.565, 18.836], [0.421, 7.592, 23.872], [5.549, 9.933, 24.558], [2.512, 2.339, 19.75], [9.213, 5.187, 20.835], [7.463, 2.757, 23.659], [2.83, 8.069, 21.882], [3.895, 2.696, 21.388], [7.13, 8.179, 16.833], [2.041, 2.554, 23.493], [5.183, 3.655, 16.268], [2.793, 0.626, 23.321], [6.115, 7.961, 24.729], [6.339, 8.122, 21.807], [2.679, 7.404, 17.287], [6.404, 1.582, 20.611], [6.435, 0.346, 22.941], [4.675, 4.178, 23.595], [3.532, 7.2, 15.422], [3.563, 6.622, 25.12], [2.998, 4.115, 22.604], [1.073, 10.292, 14.221], [2.819, 6.711, 20.353], [8.598, 9.348, 24.02], [9.942, 0.882, 23.464], [9.615, 8.997, 18.579], [8.954, 2.478, 25.698], [4.832, 7.139, 19.567], [1.89, 5.717, 23.086], [4.51, 1.368, 24.145], [0.299, 4.836, 19.438], [9.04, 7.018, 15.202], [8.231, 1.006, 24.579], [8.293, 9.878, 21.039], [10.231, 9.312, 22.853], [8.356, 4.133, 24.793], [9.27, 2.018, 20.979], [1.813, 9.076, 16.655], [6.376, 6.036, 22.954], [2.513, 7.749, 23.876], [1.508, 9.681, 23.625], [6.034, 6.028, 20.944], [2.354, 5.816, 14.547], [8.908, 1.137, 18.138], [2.535, 8.381, 19.189], [4.509, 8.71, 17.336], [4.086, 5.447, 21.277], [6.895, 9.173, 13.801], [5.986, 7.998, 18.179], [7.22, 1.67, 12.906], [9.852, 6.197, 18.184], [3.134, 10.052, 15.15], [6.907, 6.783, 14.509], [7.368, 7.284, 19.492], [5.544, 6.149, 17.295], [5.299, 1.045, 17.955], [6.392, 4.5, 17.395], [7.143, 0.354, 14.247], [0.514, 0.985, 16.51], [3.825, 3.098, 18.291], [3.484, 1.607, 16.243], [2.686, 4.246, 15.887], [8.614, 0.371, 15.171], [0.812, 1.185, 19.175], [10.355, 2.212, 17.578], [7.739, 4.957, 16.334], [0.401, 9.391, 20.89], [10.087, 9.173, 16.201], [3.453, 0.6, 19.327]]}, "structure_after_r2SCAN": {"cell_angstrom": [10.5, 10.5, 31.0], "elements": "Si O O Si Si Si Si O O Si Si O Si O O O O O O Si O O Si O O O O Si O Si O Si O O O O O O Si O O O Si O Si O Si Si O Si O Si Si O O Si O O O O O O O Si O Si O O O O O O O O O O Hf O O O O O O Hf Hf O Hf Hf Hf Hf O Hf O O Hf Hf Hf O O O O O O Hf Hf O O O O O O O Hf O O Hf O O O O O Hf O Hf O O O O O O O Hf O Hf O Hf Hf O O O Hf O Hf Hf O O O O O W O O Pr Pr O O Pr W W O O O O O O W O O Pr O", "tags": "11100111110010101000110110011010100010101011100001110010100110110111010111121121121111111211121121112122112111212211122121112212122112112111221111111111111111111111111111", "positions_angstrom": [[0.538, 0.756, 12.956], [4.281, 4.288, 10.769], [3.24, 8.116, 11.483], [3.596, 3.694, 6.642], [5.059, 10.08, 8.462], [7.471, 3.317, 12.398], [1.759, 7.443, 11.565], [9.802, 10.43, 12.273], [8.674, 3.989, 13.239], [3.693, 3.374, 16.523], [6.963, 6.134, 8.229], [6.933, 4.547, 8.52], [9.841, 9.439, 10.964], [4.485, 0.013, 5.251], [6.052, 3.976, 12.776], [4.47, 0.942, 7.765], [0.098, 2.258, 13.39], [0.477, 1.61, 7.909], [4.698, 9.013, 7.314], [1.615, 8.083, 7.1], [3.81, 5.203, 13.189], [10.149, 5.726, 9.384], [4.222, 6.594, 6.595], [0.268, 4.165, 11.554], [7.864, 3.478, 10.843], [10.227, 4.294, 7.251], [6.672, 10.283, 8.628], [4.371, 9.197, 11.221], [4.108, 0.039, 12.173], [5.058, 1.201, 6.248], [0.471, 4.871, 14.136], [3.952, 9.093, 5.85], [9.976, 10.451, 9.713], [4.401, 7.62, 5.314], [2.312, 8.982, 5.891], [0.42, 6.954, 7.028], [1.508, 7.144, 13.102], [8.428, 6.353, 7.527], [4.299, 3.128, 9.629], [5.656, 6.439, 7.337], [0.626, 8.453, 10.985], [4.059, 3.789, 8.189], [3.243, 1.385, 11.687], [3.374, 1.904, 10.165], [7.179, 3.224, 9.398], [4.502, 2.638, 5.798], [7.608, 0.792, 7.729], [0.862, 3.185, 7.726], [8.03, 2.126, 8.601], [7.149, 7.674, 11.062], [5.914, 0.703, 15.347], [0.798, 4.912, 10.213], [9.959, 5.845, 7.767], [2.048, 3.235, 6.626], [8.461, 8.626, 10.897], [10.395, 0.1, 8.162], [6.878, 6.969, 9.613], [1.39, 3.783, 9.152], [3.802, 5.15, 5.993], [4.188, 9.757, 9.734], [1.706, 0.986, 11.849], [8.996, 0.065, 7.3], [3.781, 2.559, 12.682], [4.47, 4.033, 12.366], [0.916, 9.347, 7.901], [10.309, 3.83, 13.088], [5.779, 2.488, 9.698], [5.852, 8.647, 11.359], [6.688, 1.162, 6.413], [1.83, 6.075, 10.666], [2.917, 7.122, 7.509], [7.264, 6.701, 12.316], [1.861, 1.209, 21.298], [1.508, 3.891, 20.79], [7.009, 2.958, 17.884], [6.932, 0.477, 25.524], [7.896, 3.329, 19.862], [1.223, 6.686, 16.024], [8.862, 6.254, 23.884], [1.436, 3.494, 18.045], [6.686, 4.167, 21.238], [10.126, 4.213, 23.143], [9.984, 3.556, 16.133], [9.772, 0.335, 19.582], [10.019, 5.649, 15.965], [9.311, 7.77, 21.733], [2.642, 9.956, 20.373], [9.474, 7.618, 19.616], [0.325, 2.584, 22.172], [5.46, 6.054, 24.394], [0.858, 6.699, 20.48], [5.794, 2.582, 22.332], [2.337, 5.972, 18.458], [3.772, 9.645, 24.352], [6.422, 10.166, 20.908], [10.466, 6.11, 22.447], [7.798, 7.832, 23.178], [4.234, 10.478, 21.589], [6.826, 5.088, 18.96], [6.274, 9.808, 18.871], [6.844, 5.055, 25.368], [9.513, 3.706, 18.65], [0.564, 7.754, 23.648], [5.692, 10.096, 24.334], [2.648, 2.495, 19.558], [9.338, 5.351, 20.621], [7.606, 2.92, 23.434], [2.996, 8.232, 21.672], [4.039, 2.858, 21.184], [7.25, 8.436, 16.614], [2.184, 2.717, 23.269], [5.279, 3.838, 16.074], [2.936, 0.788, 23.096], [6.258, 8.124, 24.504], [6.49, 8.276, 21.557], [2.808, 7.535, 17.116], [6.557, 1.736, 20.357], [6.577, 0.509, 22.717], [4.818, 4.34, 23.371], [3.629, 7.348, 15.231], [3.705, 6.785, 24.896], [3.14, 4.275, 22.404], [1.128, 10.311, 14.111], [2.94, 6.851, 20.172], [8.74, 9.511, 23.795], [10.084, 1.045, 23.239], [9.766, 9.141, 18.366], [9.097, 2.641, 25.473], [4.953, 7.258, 19.291], [2.033, 5.88, 22.861], [4.652, 1.531, 23.92], [0.447, 4.982, 19.237], [9.158, 7.169, 15.068], [8.374, 1.169, 24.354], [8.432, 10.028, 20.81], [10.372, 9.474, 22.64], [8.498, 4.296, 24.569], [9.403, 2.173, 20.776], [1.9, 9.187, 16.569], [6.522, 6.196, 22.725], [2.655, 7.912, 23.652], [1.651, 9.844, 23.4], [6.173, 6.179, 20.721], [2.429, 5.947, 14.413], [9.056, 1.28, 17.93], [2.697, 8.51, 19.009], [4.622, 8.896, 17.1], [4.24, 5.61, 21.072], [6.981, 9.27, 13.695], [6.099, 8.161, 17.957], [7.304, 1.721, 12.845], [9.968, 6.335, 17.995], [3.197, 10.27, 15.128], [6.956, 6.964, 14.528], [7.492, 7.464, 19.224], [5.733, 6.351, 17.003], [5.442, 1.232, 17.791], [6.519, 4.647, 17.187], [7.229, 0.43, 14.192], [0.703, 1.13, 16.318], [4.016, 3.304, 18.159], [3.606, 1.795, 16.155], [2.779, 4.412, 15.774], [8.711, 0.447, 15.1], [0.939, 1.349, 18.99], [10.51, 2.346, 17.368], [7.853, 5.069, 16.085], [0.549, 9.56, 20.682], [10.194, 9.223, 16.004], [3.573, 0.76, 19.11]]}, "notes_on_the_results": {"known_limit": "Where our DFT code holds a lanthanide's 4f shell in the core, it uses pslibrary's PAW files with an added f projector. That projector was set by agreement with VASP, so a repeat in VASP isn't wholly independent. "}, "run_times": ["melt and quench of 2 cells with the learned potential PET-MAD, 64 runs (170 atoms): 2,576 to 5,684 s each on 4 vCPUs (AMD EPYC, Intel Xeon).", "r²SCAN relaxation in our DFT code, 128 runs (170 atoms): 158 to 1,750 s each on 16 vCPUs (AMD EPYC, Intel Xeon).", "HSE06 single point in our DFT code, 4 runs (170 atoms): 580 to 999 s each on 16 vCPUs (AMD EPYC, Intel Xeon)."]}